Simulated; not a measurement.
{"reaction": "[MoOF₄(HF)] + e⁻ ⇌ [MoF₅(OH)]⁻", "what": "Reduction of Mo(VI) with 5 × fluoride, at a net charge of 0, to Mo(V), with no proton", "ligand": {"name": "fluoride", "as_a_neutral_molecule": "HF", "SMILES_without_its_movable_protons,_and_with_its_donors_numbered": "[F-:1]"}, "about": "An equilibrium in water at 25 °C and infinite dilution, of the sort that decides what wet etches, cleans and polishes dissolve and keep in solution. A complex here has one central atom, and is given in its lowest form found, with whatever number of bound waters that has. Ions and ligands are crossed to fill series, so many of these species would really precipitate, polymerise or react further, or form too slowly to be seen, and none of that is considered.", "series": ["Reduction of M(VI) with 5 × fluoride, at a net charge of 0, to M(V), with no proton", "Reduction of Mo(VI) with 5 × L, at a net charge of 0, to Mo(V), with no proton", "Reduction of Mo(VI) with n × fluoride, at a net charge of 0, to Mo(V), with no proton", "Reduction of Mo(VI) with 5 × fluoride, at a net charge of q, to Mo(V), with no proton"], "method": {"solvent": "There are two models of the water, both inside a continuum. The fuller one gives each solute 12 explicit outer waters, beyond any that are bound to its centre. The other has no outer waters. The continuum has no hydrogen bonds, and hydrates small or highly charged ions too weakly, so without outer waters a reaction that neutralises charge is often too favourable by many powers of ten.", "structures": "The learned potential OrbMol-v2, with a cheap continuum and corrections from DFT, searched the number of bound waters, the donors, the protons' places, the shape and the conformation. The lowest forms were then relaxed in B3LYP-D4 by PySCF, in C-PCM water with SMD's radii, with def2-SVP on H to F, def2-TZVP on heavier atoms (less the main groups' f functions), and diffuse functions on N, chalcogens and halogens. They were ranked by their free energy in ωB97M-V, the main method, less 8 kJ/mol for each bound water, which is our estimate of its gain from outer waters. The lowest was given outer waters, as were any close second and any likely form with one or two more bound waters, which may last only among outer ones. The lowest of those was then taken, by that method and the potential's vibrations, or by DFT's own where those were in doubt. It's used in every method. The model with no outer waters uses the form from which that cluster was begun, which needn't be its own lowest. Except under its clusters, a species is described below as it is with no outer waters.", "outer_waters": "The learned potential searched about 250 arrangements of the outer waters on that form, and B3LYP-D4 relaxed the whole of the likeliest cluster in which the solute keeps its protons and ligands. Its vibrations are from one-sided differences of DFT's forces, less the potential's estimate of their anharmonic error. A solute X has the chemical potential of X(H₂O)₁₂, less that of (H₂O)₁₂ at a twelfth of the liquid's concentration. One minimum so stands for the liquid's many arrangements. Bound waters may come off as it relaxes, which leaves more than 12 outer ones, and those further ones are subtracted at water's own chemical potential. The solute's conformation isn't searched again among the waters, so it may keep an inner hydrogen bond that they would really open. A free ligand, or an ion with only water's ligands, usually has the mean of two or three independent searches. Any CCSD(T) value with outer waters is ωB97M-V's, plus what CCSD(T) changes in the reaction without them, in which each proton is for this counted as H₃O⁺ less H₂O. There is none if a species has another form among the waters.", "free_energies": "All methods share the terms for nuclear motion: a rigid rotor with B3LYP-D4's unscaled harmonic vibrations, from differences of its forces, with Grimme's free-rotor entropy for modes under about 100 cm⁻¹. Small imaginary wavenumbers, which waters' nearly free turns often give, count as real. The terms include the spin's multiplicity and the symmetry number, which for a complex and its clusters is that of its donors on the nearest ideal polyhedron, halved if it's chiral and its ligand isn't. A linear complex has the whole molecule's, if that is larger. Other forms, conformers and orbital degeneracy aren't counted. Solutes are at 1 mol/L, and water is the pure liquid.", "stand_ins": "So it searched again, with a closed-shell element standing in for the centre, for the outer waters of [MoOF₄(HF)], and for the forms and outer waters of [MoF₅(OH)]⁻. DFT relaxed both results with the real element, and the second was taken if it was clearly lower or a new form.", "energies": "Final energies are single points by PySCF, in the def2-TZVPD basis with density fitting, in SMD's continuum of water at 25 °C, with SMD18's radii for Br and I and at least 2 Å for each metal. Elements past Kr have def2's scalar-relativistic core potentials, and there is no other relativity, no spin–orbit coupling and no counterpoise correction. The second continuum is C-PCM, with 1.2 times the van der Waals radii (1.32 Å for H, and at least 2.4 Å for metals) and no surface tensions. The values in a vacuum are on the same structures. There most ions with two or more negative charges don't bind their last electrons, which only the basis holds in. Open shells are unrestricted. Several fillings of the centre's open shell were tried where its levels lie close.", "water": "With outer waters, a water molecule's chemical potential is the step from (H₂O)₁₂ to (H₂O)₁₃, by the means of about 16 searches of each. Without them, it's that of one molecule in the continuum, at 55.34 mol/L.", "protons": "With outer waters, the proton's chemical potential is calculated, as the step from (H₂O)₁₂ to H⁺(H₂O)₁₂. Without them it isn't calculated: its hydration free energy is −1112.5 kJ/mol, which Tissandier and colleagues derived from measurements (as given by Kelly, Cramer and Truhlar, J. Phys. Chem. B 111, 408).", "electrons": "The electron is at the standard hydrogen electrode, with H₂ gas at 1 bar calculated in the same method.", "properties": "Charges, spins and Wiberg's bond orders are of ωB97M-V's orbitals in SMD, in intrinsic atomic orbitals that are built on the free atoms' Hartree–Fock orbitals. The frontier levels are that calculation's too, where the lowest empty one is often a diffuse state, and the dipole is about the centre of mass.", "tests": "Of 464 species that were searched again with twice the starts, 13 came out over 14 kJ/mol lower with outer waters, which is 2.5 powers of ten in a constant, and 13 as much higher. The largest fall was 25 kJ/mol. Of 925 searches of outer waters on ions that had several, 1 ended over 25 kJ/mol above their middle one, or the lower of two. Such a stray is left out, but wouldn't be noticed in a complex with a ligand, which nearly always has only one. In 189 reactions with no outer waters, ωB97M-V/def2-QZVPPD was 2.9 kJ/mol from the main method on average (4.2% of their free energies' mean size). In 189 reactions with no outer waters, ωB97M-V by Psi4 was 0.9 kJ/mol from the main method on average (1.3% of their free energies' mean size).", "runs": "The runs below include those on rival forms, whose warnings needn't apply to the forms that are used."}, "no_value_with_outer_waters": "No cluster of [MoOF₄(HF)] lasted in DFT: in 5 attempts, a hydroxide or hydronium ion split off. No cluster of [MoF₅(OH)]⁻ lasted in DFT: in 5 attempts, a hydroxide or hydronium ion split off.", "results": [{"model": "with no outer waters", "equation": "[MoOF₄(HF)] + e⁻ ⇌ [MoF₅(OH)]⁻", "known_error": "Against 76 potentials that were measured, or follow from measured constants, ωB97M-V's values with no outer waters were 0.47 V off on average (83% of their mean size), with a mean error of +0.43. The other methods' average misses were: PBE0-D3(BJ) 0.36, r²SCAN-D4 0.27, LC-ωPBE-D3(BJ) 0.44, CCSD(T) 0.29 (on 12). Between like-charged cases that differ only in the ion or the ligand, the 104 changes were off by 29% of their measured mean size, and 99% of the 83 of 0.2 V or more had the right sign. Within one oxidation state, the 46 changes were off by 18% of their measured mean size, and 100% of the 35 of 0.2 V or more had the right sign. The check of ωB97M-V, whose marks were 0.3 V, 50% and 85%, was missed. For the 5 with this case's charges, the mean error was +0.32, with a standard deviation of 0.23. Too few have this ion or this ligand to give an error for those.", "standard potential against the hydrogen electrode, in V": {"ωB97M-V": 1.05, "PBE0-D3(BJ)": 0.79, "r²SCAN-D4": 0.5, "LC-ωPBE-D3(BJ)": 1.01}, "agreement": "The 4 methods agree in sign, and span 0.55, or 52% of ωB97M-V's value. They share the structures and the model of the water, whose errors aren't in that spread.", "in_another_continuum": {"ωB97M-V in C-PCM": 1.16}}], "free_energy's_parts_kJ_per_mol, with H₂ as the reductant": {"ωB97M-V energy in a vacuum": 1245.9, "ωB97M-V SMD solvation": -215.0, "the protons' cited hydration": -1112.5, "B3LYP-D4 nuclear motion, with spin and symmetry": -19.7, "total with no outer waters": -101.3}, "species": [{"species": "[MoOF₄(HF)]", "spin": "singlet", "coordination_number": 6, "shape": "distorted octahedral", "opposite_each_other": ["F and F", "F and F", "HF and O"], "bonds_to_the_centre": [{"donor": "F", "B3LYP-D4_lengths_Å": [1.86, 1.862, 1.862, 1.862], "ωB97M-V_bond_orders": [0.72, 0.72, 0.72, 0.72]}, {"donor": "HF", "B3LYP-D4_lengths_Å": [2.51], "ωB97M-V_bond_orders": [0.09]}, {"donor": "O", "B3LYP-D4_lengths_Å": [1.647], "ωB97M-V_bond_orders": [2.01]}], "ωB97M-V_charges_e": {"Mo": 2.19, "F, on average": -0.47, "HF": 0.06, "O": -0.38}, "most_positive_proton": {"on": "F", "ωB97M-V_charge_e": 0.527, "B3LYP-D4_bond_length_Å": 0.943}, "ωB97M-V_levels_eV": {"highest filled": -13.72, "lowest empty": -2.368}, "ωB97M-V_dipole_D": 2.71, "ωB97M-V_SMD_solvation_energy_kJ_per_mol": -34.0, "B3LYP-D4_zero_point_energy_kJ_per_mol": 60.6, "symmetry_number": 4, "searched": {"relaxations by the learned potential": 352, "constitutions ranked by DFT": 13, "forms that DFT began to relax": 5}, "B3LYP-D4_harmonic_wavenumbers_cm⁻¹": "68 122 131 146 165 207 215 253 288 292 305 500 577 649 652 673 1078 3815", "B3LYP-D4_atoms_Å": "Mo 0.000 0.000 0.000; F 1.759 0.186 -0.581; F 1.099 1.117 1.961; F -1.401 0.149 1.218; F -0.203 1.822 -0.314; F 0.588 -1.453 1.004; O -0.729 -0.701 -1.300; H 1.553 0.600 2.607"}, {"species": "[MoF₅(OH)]⁻", "spin": "doublet", "spins_tried": ["doublet"], "ωB97M-V_⟨S²⟩": 0.754, "coordination_number": 6, "shape": "octahedral", "opposite_each_other": ["F and F", "F and F", "F and OH"], "bonds_to_the_centre": [{"donor": "F", "B3LYP-D4_lengths_Å": [1.904, 1.928, 1.936, 1.936, 1.943], "ωB97M-V_bond_orders": [0.64, 0.61, 0.59, 0.59, 0.58]}, {"donor": "OH", "B3LYP-D4_lengths_Å": [1.805], "ωB97M-V_bond_orders": [1.16]}], "ωB97M-V_charges_e": {"Mo": 2.09, "F, on average": -0.58, "OH": -0.18}, "ωB97M-V_spin_on_the_centre": 0.88, "most_positive_proton": {"on": "O", "ωB97M-V_charge_e": 0.459, "B3LYP-D4_bond_length_Å": 0.972}, "ωB97M-V_levels_eV": {"highest filled": -9.116, "lowest empty": -0.965}, "ωB97M-V_dipole_D": 6.39, "ωB97M-V_SMD_solvation_energy_kJ_per_mol": -249.0, "B3LYP-D4_zero_point_energy_kJ_per_mol": 57.9, "symmetry_number": 4, "searched": {"relaxations by the learned potential": 352, "constitutions ranked by DFT": 10, "forms that DFT began to relax": 18}, "B3LYP-D4_harmonic_wavenumbers_cm⁻¹": "52 91 144 198 209 221 229 264 269 360 370 513 517 546 552 600 772 3775", "B3LYP-D4_atoms_Å": "Mo 0.000 0.000 0.000; F 0.004 0.717 1.790; F 1.926 -0.173 0.104; F -0.050 -1.739 0.774; F -1.933 -0.076 0.072; F -0.010 -0.958 -1.691; O 0.049 1.580 -0.872; H 0.085 2.195 -1.624"}], "run_times": ["a search by a learned potential (OrbMol-v2, with a cheap continuum), with single points by B3LYP-D4 in C-PCM water in PySCF, 2 runs (3 to 14 atoms): 18 to 90 s each on 8 vCPUs (AMD EPYC, Intel Xeon).", "relaxation of the likeliest forms by B3LYP-D4 in C-PCM water, in PySCF, 3 runs (11 atoms): 97 to 556 s each on 8 vCPUs (AMD EPYC, Intel Xeon).", "a search by a learned potential (OrbMol-v2, with a cheap continuum), with single points and forces by B3LYP-D4 in C-PCM water in PySCF, 2 runs (11 to 14 atoms): 148 to 250 s each on 8 vCPUs (AMD EPYC).", "relaxation of the likeliest forms by B3LYP-D4 in C-PCM water, in PySCF (3 atoms): 17 s on 4 vCPUs (AMD EPYC).", "vibrations by B3LYP-D4 in C-PCM water, in PySCF, 4 runs (2 to 8 atoms): 5 to 183 s each on 4 vCPUs (AMD EPYC).", "def2-TZVPD single points in PySCF, in four functionals in SMD water, and in ωB97M-V also in C-PCM and a vacuum, 6 runs (2 to 8 atoms): 5 to 203 s each on 4 vCPUs (AMD EPYC, Intel Xeon).", "a search for forms with more bound waters by a learned potential (OrbMol-v2, with a cheap continuum), with single points by B3LYP-D4 in C-PCM water in PySCF (11 atoms): 29 s on 8 vCPUs (AMD EPYC).", "a search of outer waters by a learned potential (OrbMol-v2, with a cheap continuum), 2 runs (44 atoms): 772 to 838 s each on 32 vCPUs (AMD EPYC).", "relaxation with outer waters by B3LYP-D4 in C-PCM water, in PySCF, 4 runs (44 atoms): 503 to 2,031 s each on 16 vCPUs (AMD EPYC, Intel Xeon).", "a search of outer waters by a learned potential (OrbMol-v2, with a cheap continuum), with a closed-shell stand-in for the centre, 2 runs (44 atoms): 709 to 822 s each on 32 vCPUs (AMD EPYC, Intel Xeon).", "a search by a learned potential (OrbMol-v2, with a cheap continuum and a closed-shell stand-in for the centre), with single points and forces by B3LYP-D4 in C-PCM water in PySCF (11 atoms): 171 s on 8 vCPUs (Intel Xeon).", "relaxation by B3LYP-D4 in C-PCM water, in PySCF (2 atoms): 17 s on 4 vCPUs (AMD EPYC)."]}